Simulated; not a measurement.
{"formula": "Na6TlBr8", "space_group": "Fm-3m", "property": "orbital make-up of the electronic states", "method": {"name": "r²SCAN+rVV10, with Löwdin's projections of the states", "program": "our DFT code", "known_error": "In our tests on 61 crystals, our DFT code and VASP agreed within 0.05 eV on a centre and 1 point on a share nine times in ten, but another choice of orbitals often changes a share by 10 to 60% of itself, and typically moves a centre by 0.1 eV, or by 0.3 for an early metal's d and 0.7 for a metal's p."}, "notes": ["Our DFT code projects the states on free atoms' orbitals, made orthogonal by Löwdin's method, and our own script averages over energy, so counts and shares are approximate.", "A shell's centre is the mean energy of the middle 80% of its filled states, over all its element's atoms, and its marks are the means around their 10% and 90% points. Its count includes its share of the bonds, so a formally empty shell has one too.", "Energies are from the Fermi level, and states are counted down to −17 eV. A shell may have gaps between its marks, so its centre is a mean and needn't be a level. Weight in a distant band can pull a mark far out, and the centre too.", "Densities of states are of both spins, and are converged to about 5%, except beside narrow peaks and in dips. Those at the Fermi level are averaged over about 0.1 eV, so beside a steep edge they take in its tail.", "The rest of the states lies in shells that aren't named, such as most elements' outer s, or in no orbital, as between the atoms. Most metals' empty p shells aren't projected on, so their neighbours' counts and shares take in part of that weight.", "These states are calculated without spin–orbit coupling, which would split Br 4p and Tl 6p.", "The remaining notes are on the crystal's structure and ground state.", "Without a U, r²SCAN+rVV10 can turn an insulating oxide or halide with moments into a metal.", "r²SCAN+rVV10 can give a metal moments that are too large, or that the real one lacks, and can choose the wrong order."], "caution": "The crystal's structure or ground state is in some doubt; see the notes after the results.", "values": {"filled_shells": {"Tl 6s": {"electrons_per_atom": 1.6, "centre_eV": -5.0, "lower_mark_eV": -6.6, "upper_mark_eV": -0.2}, "Tl 6p": {"electrons_per_atom": 1.2, "centre_eV": null, "lower_mark_eV": null, "upper_mark_eV": -2.6}, "Br 4p": {"electrons_per_atom": 5.6, "centre_eV": -2.59, "lower_mark_eV": -3.6, "upper_mark_eV": -1.9}}, "states_at_the_fermi_level_per_eV_per_atom": 0.11, "mean_states_per_eV_per_atom_in_ranges_from_the_fermi_level": {"−1.5 to 0 eV": 0.044, "−0.3 to 0 eV": 0.17, "0 to 0.3 eV": 0.2, "0 to 1.5 eV": 0.045}, "shares_at_the_fermi_level_percent": {"Br 4p": 63, "Tl 6s": 35, "the rest": 2}, "states_at_the_fermi_level_per_eV_per_atom_of_its_element": {"Tl 6s": 0.58, "Tl 6p": 0.001, "Br 4p": 0.13}}, "structure": {"cell": {"a": 11.81}, "sites": [["Na", "24d", 0, 0.25, 0.25], ["Tl", "4a", 0, 0, 0], ["Br", "8c", 0.25, 0.25, 0.25], ["Br", "24e", 0.2522, 0, 0]], "relaxed_in": "r²SCAN+rVV10", "starting_structure": "a calculated one from the Alexandria database"}, "ground_state": {"method": "r²SCAN+rVV10", "program": "our DFT code", "energy_above_hull_meV_per_atom": 32, "magnetic_order": "antiferromagnetic"}, "notes_on_the_results": {"notes": ["Part of Tl 6p lies far down, among the s bands, which pull its lower mark down to −14.8 eV, and can pull its centre too, which comes out at −5.62 eV, so neither is given as a value.", "Within 1.5 eV of the Fermi level the density of states, per eV and atom and averaged over about 0.1 eV, is highest (0.28) at +0.20 eV. It stays above half of that from +0.08 to +0.33 eV. Within 1.5 eV of the Fermi level it is lowest (0.000) at the upper end of that range.", "The remaining notes are on the crystal's structure and ground state.", "By the formula's charges, its Tl has a partly filled s shell, so in the real crystal those ions may split into two valences, and have no moments. In our tests the lowest forms of BaBiO₃, SrBiO₃ and BiO₂ had two Bi sites and no moments."]}, "run_times": {"this_property": ["Our DFT code, r²SCAN+rVV10 single point with density of states (30 atoms, 75 k-points, 384-point k-mesh for the density of states, spin-polarised): 1.7 min on 16 vCPUs (Intel Xeon)."]}}